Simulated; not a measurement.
{"fragment": "(CH3)2NNH2", "formula": "C2H8N2", "covered_by": "PhEt*, 3 in the cell, or 1.7 a nm²", "abbreviations": {"PhEt": "ethylbenzene, C8H10"}, "face": "Mo(110)", "about": "Part of a network of reactions for the thermal atomic layer deposition of Mo on itself. The slab was cut from the crystal at rev-vdW-DF2's lattice (a = 3.149 Å), and is 6.7 Å thick, with its lowest 50% of atoms held. In rev-vdW-DF2's tests of this slab with Cl, CO and an adatom, a finer k-mesh than the energies' moved an energy of adsorption by up to 0.03 eV (1.5%), a wider cell (where the site was the same) by 0.02 eV (0.8%), and more held layers by 0.02 eV (0.9%), where the percentages are of those energies' mean size. ", "method": "Plane-wave PAW DFT in our DFT code. rev-vdW-DF2 made the structures and vibrations, from starts that learned potentials proposed, and r²SCAN+rVV10, optB88-vdW and RPBE are single points on those structures. optB88-vdW is close kin to rev-vdW-DF2, so their agreement shows little. RPBE has no dispersion, so it binds large fragments too weakly, to the slab and to each other. A star marks what is adsorbed. Energies are electronic, with no zero-point energy unless they say so. PET-MAD ran with D3 dispersion. The slab is Mo100, with its lowest 50 atoms held, in a cell of 1.75 nm² by 25 Å, with a dipole correction. Its k-mesh is 2×2 shifted for structures and 3×3 for energies, which are extrapolated from a Gaussian smearing of 0.2 eV. Each energy had a search for lower electronic states. rev-vdW-DF2's also tested for a magnet, and the other methods have spin only where it found one. In a bond or a structure the slab's atoms are marked (s) and the layer's (l), and z is from the slab's highest atom under the layer alone. Atoms count as bonded within 1.22 times the sum of their covalent radii plus 0.1 Å, and hollows of different stacking aren't told apart. Wavenumbers are with the slab held still, so by the reduced mass the stretch of a bond to one of its atoms is too low, by up to about half where that atom is much the lighter. The layer is held still too, so the stretch of a heavy atom's bond to one of its light atoms can be several times too low. The layer's copies are spectators, and whatever the equation names is added to them. Every structure has that same count, which stay whole on the slab but are arranged anew, and its energy is taken against the layer alone, as its own search arranged it, which needn't be the lowest way. What is added can squeeze the spectators into the rest of a small cell, which can cost more than on a wide face at this coverage. Only a metal atom that is added, bare or in a complex, may bond to spectators, and not if one of its ligands is their like. Any other bond to one counts as another species, and so as another step. Whether such a layer would form, or last at a process's temperature, isn't tested here.", "the_layer_alone_in_rev-vdW-DF2": {"copies_by_their_bonds": {"C to 1 Mo (×3); C to 2 Mo (×2); C to 3 Mo": 3}}, "known_errors": ["Against 9 binding energies of H, O and small molecules on Ru, Rh and Ir, derived from measurements, the mean absolute error was 0.33 eV (29% of the mean size) in rev-vdW-DF2, 0.49 (43%) in r²SCAN+rVV10, 0.33 (29%) in optB88-vdW and 0.29 (25%) in RPBE. In rev-vdW-DF2, all of them were too strong. RPBE's error is mostly that of NH₃ and two alkanes, which it binds too weakly or not at all. In rev-vdW-DF2, 7 differences between them of over 0.2 eV (0.61 on average) were 25% off, and 100% had the right sign. So rev-vdW-DF2 missed our pass mark (0.2 eV and 25%, with differences under 50% off and 85% right in sign). Trends between faces are barely tested. No measured case had a halogen, a precursor or a large ligand, or was on Mo or a compound.", "That check is of clean faces. Among spectators only two values were checked, water's binding among O on Ru and CO's barrier to burning among O on Rh (with 0.44 of a layer, against the measured 0.5), and the mean absolute error was 0.18 eV (20% of the mean size) in rev-vdW-DF2, 0.33 (37%) in r²SCAN+rVV10, 0.18 (21%) in optB88-vdW and 0.27 (30%) in RPBE. These are too few for a pass.", "A lower arrangement may exist. A fragment that is no step's reactant has seldom had such a start.", "Of 161 random states and tops on covered faces, a search twice as long from another seed found one lower by over 0.1 eV for 29 (18%), by 1.12 eV at most, and only a higher one for 25. It found one for 1 of the 2 that had none.", "In 14 random cases with no spin in the narrower cells, VASP's r²SCAN+rVV10 gave the saddles' heights over their two ends within 0.008 eV of this program's on average (1.0% of their mean size), and 0.04 eV at worst."], "search": "The learned potential PET-MAD relaxed 73 starts, and then 32 changes to the lowest. Another learned potential relaxed the lowest again. DFT relaxed 4 of the proposed structures.", "reaction": "(CH3)2NNH2(g) → (CH3)2NNH2*", "its_energy_eV": {"covered": {"rev-vdW-DF2": -1.3, "r²SCAN+rVV10": -1.43, "optB88-vdW": -1.38, "RPBE": 0.12, "range": "1.55 eV, 147% of their mean size (0.13 eV without RPBE)", "signs": "differ, but only by RPBE's"}, "clean": {"rev-vdW-DF2": -1.78, "r²SCAN+rVV10": -1.97, "optB88-vdW": -1.8, "RPBE": -0.61}}, "rise_from_the_clean_face_eV": {"rev-vdW-DF2": 0.48, "r²SCAN+rVV10": 0.54, "optB88-vdW": 0.42, "RPBE": 0.74, "range": "0.32 eV, 59% of their mean size (0.12 eV without RPBE)", "signs": "agree"}, "in_rev-vdW-DF2": {"bonded": "N to 1 Mo (×2)", "bonded_on_the_clean_face": "N to 1 Mo (×2)", "bonds_to_the_slab_Å": {"N5–Mo(s)": [2.43], "N10–Mo(s)": [2.29]}, "own_bonds_Å": {"C1–N5": 1.47, "N5–C6": 1.48, "N5–N10": 1.47}, "bader_charge_e": -0.02, "bader_charges_e": {"C1": 0.27, "N5": -0.68, "C6": 0.28, "N10": -0.73}, "work_function_eV": {"the_layer_alone": 3.58, "with_it": 3.15}, "wavenumbers_cm-1": "73 104 116 169 194 263 303 358 398 424 492 517 775 917 978 1041 1069 1094 1157 1192 1283 1351 1378 1399 1411 1429 1443 1527 2802 2871 2887 3000 3029 3036 3187 3273", "to_the_nearest_spectators_Å": ["H8–H(l) 1.97", "H12–H(l) 2.37", "H11–H(l) 3.56"], "structure_Å": "C1 0.00 0.00 2.80; H2 0.59 -0.66 2.14; H3 0.44 -0.04 3.82; H4 -1.04 -0.34 2.82; N5 0.04 1.37 2.28; C6 -0.61 2.28 3.25; H7 -0.17 2.17 4.25; H8 -0.50 3.31 2.89; H9 -1.69 2.04 3.27; N10 1.45 1.75 2.11; H11 1.51 2.77 2.24; H12 2.02 1.30 2.85; Mo(s) -0.73 1.62 -0.02; Mo(s) 2.02 1.58 -0.10; H(l) -1.71 4.84 2.57; H(l) 4.23 2.15 2.71; H(l) 4.08 5.23 2.39"}, "notes": ["Some of the clean face's values are from a cell of another width."], "run_times": ["a search for a fragment's layers with the learned potential PET-MAD (226 atoms): 3,383 s on 16 vCPUs (AMD EPYC).", "anneals by molecular dynamics, and relaxations with a learned potential, and not DFT (154 atoms): 136 s on one shared H100.", "relaxations with a learned potential, and not DFT, 2 runs (154 to 166 atoms): 2 s each on one shared H100.", "rev-vdW-DF2 relaxation of a slab in our DFT code, 9 runs (154 to 166 atoms): 256 to 1,451 s each on 16 vCPUs (AMD EPYC, Intel Xeon).", "a run of our DFT code that needed more memory, 2 runs (154 to 166 atoms): 186 to 270 s each on 16 vCPUs (AMD EPYC).", "rev-vdW-DF2 single point on a slab in our DFT code, with a search for lower electronic states, 2 runs (154 to 166 atoms): 259 to 387 s each on 32 vCPUs (AMD EPYC).", "a search for a fragment's poses with the learned potential PET-MAD (112 atoms): 461 s on 16 vCPUs (AMD EPYC).", "a search for a fragment's poses among spectators with the learned potential PET-MAD (166 atoms): 622 s on 16 vCPUs (AMD EPYC).", "rev-vdW-DF2 single point on a slab in our DFT code, with a search for lower electronic states, 2 runs (154 atoms): 61 to 548 s each on 16 vCPUs (AMD EPYC).", "r²SCAN+rVV10 single point on a slab in our DFT code, with a search for lower electronic states, 2 runs (154 to 166 atoms): 332 to 412 s each on 16 vCPUs (AMD EPYC).", "optB88-vdW single point on a slab in our DFT code, with a search for lower electronic states, 2 runs (154 to 166 atoms): 117 to 218 s each on 16 vCPUs (AMD EPYC).", "RPBE single point on a slab in our DFT code, with a search for lower electronic states, 2 runs (154 to 166 atoms): 88 to 168 s each on 16 vCPUs (AMD EPYC).", "rev-vdW-DF2 force constants of an adsorbate by finite differences in our DFT code, 2 runs (166 atoms): 1,652 to 2,048 s each on 16 vCPUs (AMD EPYC, Intel Xeon)."]}